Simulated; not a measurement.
{"series": "recombinative desorption, as the site changes (reaction: Cl* + H* → HCl(g); crystal: Si; face: (001)-2×1; cover of the other sites: H; a guest atom: with one Sb atom in the nearest like top site that isn't bonded to the site)", "what_changes": "the site", "about": "These values are gathered from the members' own records, and the series may have further members that aren't given here. A pair of members is compared in the methods that have both. The methods disagree on it if two put it in opposite orders, each by more than any stated margin, and it's otherwise too close to tell if one is within that margin. Signs are counted likewise. A percentage is null where the mean size is within the margin. Agreement between methods doesn't show that they're right.", "quantities": [{"quantity": "the barrier from the lowest earlier minimum on the surface to the saddle, in eV", "methods_and_checks": ["Plane-wave PAW DFT on slabs in the DFT code, with no zero-point terms. A learned potential proposed the structures, r²SCAN+rVV10 converged them, and any other method is a single point on those. This sort of step missed our check against measurements. Against 6 measured barriers to the desorption of H₂ from Si, Ge and diamond, and of HCl and HBr from Ge, with zero-point terms added and the lowest of our mechanisms for each, r²SCAN+rVV10 was off by 0.33 eV on average (15% of their mean size), and too high in 4. On the same structures the error was 0.34 eV (15%) in HSE06-D3(BJ), 0.43 eV (19%) in rev-vdW-DF2, 0.49 eV (21%) in RPBE. Of 8 differences over 0.3 eV between those cases, r²SCAN+rVV10 had the right sign in 8, and was off by 0.63 eV (39%) on average. Most of the references rest on desorption peaks with an assumed prefactor, and are uncertain by about 15%. The largest misses, on diamond, are each for one mechanism. RPBE has no dispersion term, so can put a state that dispersion binds, as it does a large adsorbed molecule, far too high. The methods' agreement is therefore also counted without it."], "members": [{"member": "at neighbouring atoms of two dimers in one row (Si–Cl and Si–H)", "r²SCAN+rVV10": 2.99, "HSE06-D3(BJ)": 2.97, "rev-vdW-DF2": 2.76, "RPBE": 2.69}, {"member": "at the two atoms of one dimer (Si–Cl and Si–H)", "note": "Its own record lists a doubt. Its saddle is very loose, or another motion's.", "r²SCAN+rVV10": 2.81, "HSE06-D3(BJ)": 2.72, "rev-vdW-DF2": 2.57, "RPBE": 2.53}], "agreement": {"margin": 0.03, "all methods but RPBE": {"on_each_member's_sign": {"agree": 2, "disagree": 0}, "on_each_pair's_order": {"agree": 1, "disagree": 0}}, "all methods": {"on_each_member's_sign": {"agree": 2, "disagree": 0}, "on_each_pair's_order": {"agree": 1, "disagree": 0}}, "HSE06-D3(BJ) against r²SCAN+rVV10": {"on_each_member's_sign": {"agree": 2, "disagree": 0}, "on_each_pair's_order": {"agree": 1, "disagree": 0}, "mean_difference": -0.055, "mean_absolute_difference_as_percent_of_the_mean_size": 1.9, "mean_absolute_difference_in_changes_between_members_as_percent_of_their_mean_size": 38.9}, "rev-vdW-DF2 against r²SCAN+rVV10": {"on_each_member's_sign": {"agree": 2, "disagree": 0}, "on_each_pair's_order": {"agree": 1, "disagree": 0}, "mean_difference": -0.235, "mean_absolute_difference_as_percent_of_the_mean_size": 8.1, "mean_absolute_difference_in_changes_between_members_as_percent_of_their_mean_size": 5.6}, "RPBE against r²SCAN+rVV10": {"on_each_member's_sign": {"agree": 2, "disagree": 0}, "on_each_pair's_order": {"agree": 1, "disagree": 0}, "mean_difference": -0.29, "mean_absolute_difference_as_percent_of_the_mean_size": 10.0, "mean_absolute_difference_in_changes_between_members_as_percent_of_their_mean_size": 11.1}}}, {"quantity": "the largest rise on the whole way from the reactants to the products, any desorption included, in eV", "methods_and_checks": ["Plane-wave PAW DFT on slabs in the DFT code, with no zero-point terms. A learned potential proposed the structures, r²SCAN+rVV10 converged them, and any other method is a single point on those. This sort of step missed our check against measurements. Against 6 measured barriers to the desorption of H₂ from Si, Ge and diamond, and of HCl and HBr from Ge, with zero-point terms added and the lowest of our mechanisms for each, r²SCAN+rVV10 was off by 0.33 eV on average (15% of their mean size), and too high in 4. On the same structures the error was 0.34 eV (15%) in HSE06-D3(BJ), 0.43 eV (19%) in rev-vdW-DF2, 0.49 eV (21%) in RPBE. Of 8 differences over 0.3 eV between those cases, r²SCAN+rVV10 had the right sign in 8, and was off by 0.63 eV (39%) on average. Most of the references rest on desorption peaks with an assumed prefactor, and are uncertain by about 15%. The largest misses, on diamond, are each for one mechanism. RPBE has no dispersion term, so can put a state that dispersion binds, as it does a large adsorbed molecule, far too high. The methods' agreement is therefore also counted without it."], "members": [{"member": "at neighbouring atoms of two dimers in one row (Si–Cl and Si–H)", "r²SCAN+rVV10": 3.17, "HSE06-D3(BJ)": 3.16, "rev-vdW-DF2": 3.1, "RPBE": 2.88}, {"member": "at the two atoms of one dimer (Si–Cl and Si–H)", "note": "Its own record lists a doubt.", "r²SCAN+rVV10": 3.07, "HSE06-D3(BJ)": 3.03, "rev-vdW-DF2": 2.82, "RPBE": 2.54}], "agreement": {"margin": 0.03, "all methods but RPBE": {"on_each_member's_sign": {"agree": 2, "disagree": 0}, "on_each_pair's_order": {"agree": 1, "disagree": 0}}, "all methods": {"on_each_member's_sign": {"agree": 2, "disagree": 0}, "on_each_pair's_order": {"agree": 1, "disagree": 0}}, "HSE06-D3(BJ) against r²SCAN+rVV10": {"on_each_member's_sign": {"agree": 2, "disagree": 0}, "on_each_pair's_order": {"agree": 1, "disagree": 0}, "mean_difference": -0.025, "mean_absolute_difference_as_percent_of_the_mean_size": 0.8, "mean_absolute_difference_in_changes_between_members_as_percent_of_their_mean_size": 30.0}, "rev-vdW-DF2 against r²SCAN+rVV10": {"on_each_member's_sign": {"agree": 2, "disagree": 0}, "on_each_pair's_order": {"agree": 1, "disagree": 0}, "mean_difference": -0.16, "mean_absolute_difference_as_percent_of_the_mean_size": 5.1, "mean_absolute_difference_in_changes_between_members_as_percent_of_their_mean_size": 180.0}, "RPBE against r²SCAN+rVV10": {"on_each_member's_sign": {"agree": 2, "disagree": 0}, "on_each_pair's_order": {"agree": 1, "disagree": 0}, "mean_difference": -0.41, "mean_absolute_difference_as_percent_of_the_mean_size": 13.1, "mean_absolute_difference_in_changes_between_members_as_percent_of_their_mean_size": 240.0}}}, {"quantity": "the reaction energy, in eV", "methods_and_checks": ["Plane-wave PAW DFT on slabs in the DFT code, with no zero-point terms. A learned potential proposed the structures, r²SCAN+rVV10 converged them, and any other method is a single point on those. This sort of step missed our check against measurements. Against 6 measured barriers to the desorption of H₂ from Si, Ge and diamond, and of HCl and HBr from Ge, with zero-point terms added and the lowest of our mechanisms for each, r²SCAN+rVV10 was off by 0.33 eV on average (15% of their mean size), and too high in 4. On the same structures the error was 0.34 eV (15%) in HSE06-D3(BJ), 0.43 eV (19%) in rev-vdW-DF2, 0.49 eV (21%) in RPBE. Of 8 differences over 0.3 eV between those cases, r²SCAN+rVV10 had the right sign in 8, and was off by 0.63 eV (39%) on average. Most of the references rest on desorption peaks with an assumed prefactor, and are uncertain by about 15%. The largest misses, on diamond, are each for one mechanism. RPBE has no dispersion term, so can put a state that dispersion binds, as it does a large adsorbed molecule, far too high. The methods' agreement is therefore also counted without it."], "members": [{"member": "at neighbouring atoms of two dimers in one row (Si–Cl and Si–H)", "r²SCAN+rVV10": 3.17, "HSE06-D3(BJ)": 3.16, "rev-vdW-DF2": 3.1, "RPBE": 2.75}, {"member": "at the two atoms of one dimer (Si–Cl and Si–H)", "note": "Its own record lists a doubt.", "r²SCAN+rVV10": 3.07, "HSE06-D3(BJ)": 3.03, "rev-vdW-DF2": 2.82, "RPBE": 2.49}], "agreement": {"margin": 0.03, "all methods but RPBE": {"on_each_member's_sign": {"agree": 2, "disagree": 0}, "on_each_pair's_order": {"agree": 1, "disagree": 0}}, "all methods": {"on_each_member's_sign": {"agree": 2, "disagree": 0}, "on_each_pair's_order": {"agree": 1, "disagree": 0}}, "HSE06-D3(BJ) against r²SCAN+rVV10": {"on_each_member's_sign": {"agree": 2, "disagree": 0}, "on_each_pair's_order": {"agree": 1, "disagree": 0}, "mean_difference": -0.025, "mean_absolute_difference_as_percent_of_the_mean_size": 0.8, "mean_absolute_difference_in_changes_between_members_as_percent_of_their_mean_size": 30.0}, "rev-vdW-DF2 against r²SCAN+rVV10": {"on_each_member's_sign": {"agree": 2, "disagree": 0}, "on_each_pair's_order": {"agree": 1, "disagree": 0}, "mean_difference": -0.16, "mean_absolute_difference_as_percent_of_the_mean_size": 5.1, "mean_absolute_difference_in_changes_between_members_as_percent_of_their_mean_size": 180.0}, "RPBE against r²SCAN+rVV10": {"on_each_member's_sign": {"agree": 2, "disagree": 0}, "on_each_pair's_order": {"agree": 1, "disagree": 0}, "mean_difference": -0.5, "mean_absolute_difference_as_percent_of_the_mean_size": 16.0, "mean_absolute_difference_in_changes_between_members_as_percent_of_their_mean_size": 160.0}}}]}